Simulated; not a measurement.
{"fragment": "cyclo[CH2CH2CHCHCH]", "formula": "C5H7", "face": "NbSi₂(10-12)", "about": "Part of a network of reactions for the thermal atomic layer deposition of NbSi2 on itself. The slab was cut from the crystal at rev-vdW-DF2's lattice (a = 4.810, c = 6.607 Å), and is 7.6 Å thick, with its lowest 52% of atoms held and Si outermost. In rev-vdW-DF2 it had the lowest surface energy, by only 1 to 3%, of 24 endings of 6 low-index faces that aren't polar, each in its smallest cell, at chemical potentials midway between those of the film's equilibria with its two neighbouring solids. In rev-vdW-DF2's tests of this slab with Cl, CO and an adatom, a finer k-mesh than the energies' moved an energy of adsorption by up to 0.006 eV (0.5%), a wider cell (where the site was the same) by 0.01 eV (1.0%), and more held layers by 0.03 eV (2.5%), where the percentages are of those energies' mean size.", "method": "Plane-wave PAW DFT. rev-vdW-DF2 made the structures and vibrations, from starts that learned potentials proposed, and r²SCAN+rVV10, optB88-vdW and RPBE are single points on those structures. optB88-vdW is close kin to rev-vdW-DF2, so their agreement shows little, and RPBE has no dispersion, so it binds large fragments too weakly. A star marks what is adsorbed. Each fragment is alone in its cell on a clean face, where a film that grows is crowded and rough. Energies are electronic, with no zero-point energy unless they say so. The slab is Nb27Si60, with its lowest 45 atoms held, in a cell of 1.53 nm² by 25 Å, with a dipole correction. Its k-mesh is 2×2 shifted for structures and 3×3 shifted for energies, which are extrapolated from a Gaussian smearing of 0.2 eV. Each energy had a search for lower electronic states. rev-vdW-DF2's also tested for a magnet, and the other methods have spin only where it found one. Free molecules and solids were relaxed in rev-vdW-DF2 too, in cells and meshes of their own, and each method has one cutoff for them and the slab. Atoms count as bonded within 1.22 times the sum of their covalent radii plus 0.1 Å, and hollows of different stacking aren't told apart. Wavenumbers are with the slab held still, so by the reduced mass the stretch of a bond to one of its atoms is too low, by up to about half where that atom is much the lighter.", "search": "The learned potential PET-MAD relaxed 112 starts, which were made by docking it at random sites. It then tried 96 changes to the lowest. Another learned potential relaxed 144 more starts. DFT relaxed 5 of the proposed structures.", "known_errors": ["Against 9 binding energies of H, O and small molecules on Ru, Rh and Ir, derived from measurements, the mean absolute error was 0.33 eV (29% of the mean size) in rev-vdW-DF2, 0.49 (43%) in r²SCAN+rVV10, 0.33 (29%) in optB88-vdW and 0.29 (25%) in RPBE. In rev-vdW-DF2, all of them were too strong. RPBE's error is mostly that of NH₃ and two alkanes, which it binds too weakly or not at all. In rev-vdW-DF2, 7 differences between them of over 0.2 eV (0.61 on average) were 25% off, and 100% had the right sign. So rev-vdW-DF2 missed our pass mark (0.2 eV and 25%, with differences under 50% off and 85% right in sign). Trends between faces are barely tested. No measured case had a halogen, a precursor or a large ligand, or was on Mo or a compound.", "A random 75 early fragments were searched again, about three times as hard and from another seed. In rev-vdW-DF2 that found a state over 0.1 eV lower (3% of a mean formation energy) in 6 of them, by at most 0.8 eV. The larger ones among them had had about 50 to 65 starts on PET-MAD, where later ones have 112."], "first_starts_that_became_something_else_on_PET-MAD": {"[CH]1[CH]2[CH2][CH2][CH]12*": 1, "cyclo[CCHCH2CH2CH]* + H*": 1}, "formation_energy_eV": {"reaction": "5 CH4(g) → cyclo[CH2CH2CHCHCH]* + 6.5 H2(g)", "rev-vdW-DF2": 4.06, "r²SCAN+rVV10": 4.56, "optB88-vdW": 4.13, "RPBE": 5.7, "range": "1.64 eV, 36% of their mean size (0.50 eV without RPBE)", "signs": "agree"}, "in_rev-vdW-DF2": {"bonded": "C to 1 Nb; C to 1 Nb and 1 Si; C to 1 Si", "bonds_to_the_slab_Å": {"C1–Nb(s)": [2.26], "C3–Si(s)": [2.14], "C3–Nb(s)": [2.55], "C11–Si(s)": [1.91]}, "own_bonds_Å": {"C1–C3": 1.51, "C3–C5": 1.57, "C5–C8": 1.54, "C1–C11": 1.54, "C8–C11": 1.53}, "bader_charge_e": -1.24, "bader_charges_e": {"C1": -0.28, "C3": -0.49, "C5": 0.02, "C8": 0.05, "C11": -0.62}, "work_function_eV": {"clean": 4.98, "with_it": 4.46}, "d_band_centre_of_the_bonded_atoms_when_clean_eV": 0.64, "largest_move_of_a_slab_atom_Å": 0.29, "poses_and_their_eV_above_it_on_the_structures_mesh": [["C to 1 Nb; C to 1 Nb and 1 Si; C to 1 Si", 0.0], ["C to 1 Nb; C to 1 Si; C to 1 Nb and 1 Si", 0.0], ["C to 1 Nb (×2); C to 1 Si", 0.33], ["C to 1 Nb (×2); C to 1 Si", 0.41], ["C to 1 Nb and 1 Si; C to 1 Si (×2)", 0.5]], "structure_Å": "C1 0.00 0.00 1.47; H2 0.25 0.91 2.03; C3 -1.45 -0.41 1.55; H4 -2.07 0.36 2.04; C5 -1.47 -1.81 2.25; H6 -1.77 -2.62 1.57; H7 -2.22 -1.80 3.06; C8 -0.04 -2.06 2.75; H9 0.21 -3.13 2.77; H10 0.08 -1.67 3.78; C11 0.85 -1.24 1.81; H12 1.83 -0.98 2.23; Nb(s) -0.51 0.31 -0.71; Si(s) -2.78 -0.91 -0.06; Si(s) 1.04 -1.83 0.01"}, "run_times": ["a search for a fragment's poses with the learned potential PET-MAD (99 atoms): 506 s on 16 vCPUs (AMD EPYC).", "relaxations with a learned potential, and not DFT (99 atoms): 20 s on one shared H100.", "rev-vdW-DF2 relaxation of a slab, 6 runs (87 to 99 atoms): 33 to 382 s each on 16 vCPUs (AMD EPYC, Intel Xeon).", "rev-vdW-DF2 single point on a slab, with a search for lower electronic states, 3 runs (87 to 99 atoms): 16 to 626 s each on 16 vCPUs (AMD EPYC, Intel Xeon).", "r²SCAN+rVV10 single point on a slab, with a search for lower electronic states, 2 runs (87 to 99 atoms): 89 to 224 s each on 16 vCPUs (AMD EPYC).", "optB88-vdW single point on a slab, with a search for lower electronic states, 2 runs (87 to 99 atoms): 48 to 168 s each on 16 vCPUs (AMD EPYC).", "RPBE single point on a slab, with a search for lower electronic states, 2 runs (87 to 99 atoms): 24 to 98 s each on 16 vCPUs (AMD EPYC, Intel Xeon).", "rev-vdW-DF2 force constants of an adsorbate by finite differences in the DFT code, 2 runs (99 atoms): 512 to 519 s each on 16 vCPUs (AMD EPYC)."]}